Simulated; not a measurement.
{"formula": "MgGa2O4", "space_group": "P4_122", "property": "point defect", "of": {"defect": "Sm on Mg's site"}, "method": {"name": "HSE06 supercell at one k-point, with the atoms held where r²SCAN left them after a search in PBEsol, and corrected for its size, with the 4f electrons of Sm held in the core, as many as Sm³⁺ has", "program": "VASP 6.6.1, with our DFT code for the band gap and the permittivities, and pydefect 0.10.1 for the correction", "known_error": "This sort of defect wasn't checked systematically, but donors' levels deeper than 0.1 eV were 0.3 eV from measured ones on average, and anion vacancies' 0.5 eV; any level at which the 4f shell of Sm gains or loses an electron is missing, and so is any charge that needs one."}, "notes": ["Charges from +1 to −1 were calculated, in a supercell of 112 atoms whose images lie 11.7 Å apart. There, at one mean-value k-point, away from Γ, VASP relaxed ten defect structures with PBEsol, and then, with r²SCAN, the best at each charge that the defect held. A relaxation stops, often at its first step in the second functional, once it is predicted to gain under 4 meV more in the first or 8 meV in the second, and that gain is counted. One that runs out of steps may have up to 50 meV left. The size correction (after Kumagai and Oba) uses a static permittivity of 9.5 to 9.6 by axis.", "Only the nearest neighbours are listed, so longer bonds may be left out.", "The remaining notes are on the crystal's structure and ground state.", "The gap in r²SCAN is typically 20 to 30% too narrow, by our tests."], "caution": "Some of these results are doubtful; see the notes after them.", "structure": {"cell": {"a": 5.849, "c": 8.264}, "sites": [["Mg", "4a", 0, 0.2448, 0], ["Ga", "4b", 0.5, 0.2427, 0], ["Ga", "4c", 0.2533, 0.2533, 0.375], ["O", "8d", 0.0106, 0.2579, 0.751], ["O", "8d", 0.258, 0.4865, 0.9899]], "relaxed_in": "r²SCAN", "starting_structure": "a calculated one from the Open Quantum Materials Database"}, "values": {"host_band_gap_eV": 4.76, "stable_charges": [1, 0], "further_charges_may_be_stable": true, "transition_levels": [{"charges": "+1/0", "above_valence_band_eV": 4.71, "below_conduction_band_eV": 0.04, "kind": "shallow donor"}]}, "ground_state": {"method": "r²SCAN", "program": "our DFT code", "energy_above_hull_meV_per_atom": 0, "magnetic_order": "none"}, "notes_on_the_results": {"notes": ["VASP then ran HSE06 on two of the defect's structures and on the perfect cell, with the atoms held. Those are the states that were stable in r²SCAN or might become so, and the hybrid hasn't tested any other charge. The valence-band top is the perfect cell's highest level, moved by r²SCAN's step from its k-point to the true top, and the gap of 4.8 eV is HSE06's by our DFT code.", "As the Fermi level rises through the gap, the defect's charge goes from +1 to 0. (+1/0) is shallow: no deeper state of its electron was found, and a hydrogen-like model with a calculated band mass of 0.3 free-electron masses binds it by roughly 0.045 eV. No negative state was found to be stable in the gap.", "Counting from the valence-band top, the study from r²SCAN's energies, in the same gap, has (+1/0) shallow, about 0.045 eV from the conduction-band bottom by a hydrogen-like model.", "At a charge of +1, it has 6 O at 2.22 to 2.28 Å, where Mg had 6 O at 2.04 to 2.07 Å.", "In HSE06 some of the charge is in a band at a charge of 0, so that state is left out.", "The 4f electrons of Sm are held in the core, so any band edge, level or trapping that they would bring is left out. At a charge of −1 the extra electrons spread widely from each of the search's usual starting structures that settled in PBEsol, whose conduction band lies too low. So four distorted starting structures were relaxed again at a k-point where that band lies 0.81 eV higher. None gave a settled structure with those electrons localised in the gap. A DX centre isn't ruled out.", "These further numbers aren't settled. A state at a charge of 0 isn't counted, since some of the charge is in a band. If it is counted, then by HSE06's own states, at +1 and 0, (+1/0) lies 0.36 eV inside the conduction band. The energy of so spread an electron depends on the cell. At its one k-point, the perfect crystal's lowest empty level lies 0.66 eV above the conduction-band bottom, and the electron gains up to 0.12 eV by exchange with itself.", "A shallow level's depth isn't the hybrid's own, since the model takes its mass and permittivity from the study in r²SCAN. HSE06 often makes so wide a gap too narrow, by a few tenths of an eV or, in the widest, by over 2 eV, so levels may lie further from one edge or both than is given, and one just inside the true gap may be missed."]}, "run_times": {"this_property": ["Our DFT code, r²SCAN single point (28 atoms, 36 k-points): 18 s on 4 vCPUs (AMD EPYC).", "Our DFT code, HSE06 single point (28 atoms, 32 k-points): 75 s on 16 vCPUs (AMD EPYC).", "Our DFT code, r²SCAN single point with band energies (28 atoms, 64 k-points, bands at 4 k-points): 19 s on 4 vCPUs (Intel Xeon).", "Our DFT code, r²SCAN DFPT Γ-point phonons, permittivity and Born charges with their ground state (28 atoms, 36 k-points, further k-points of its own for the field's response): 76 s on 16 vCPUs (AMD EPYC).", "pydefect, finite-size charge corrections, 10 runs: 2 s each on 4 vCPUs (AMD EPYC), summing to 20 s.", "Its runs, timed or not, include those on the perfect crystal, and the semilocal search for the defect's structures."]}}